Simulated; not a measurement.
{"formula": "Rb3BiPa2O9", "space_group": "P-3m1", "property": "refractive index and optical absorption", "method": {"name": "r²SCAN with spin–orbit coupling, by independent particles, with the shift that would give HSE06's gap without the coupling, and without excitons, local fields or phonons", "program": "dft", "known_error": "In our tests it missed 15 measured gaps of compounds of Tl, Pb or Bi by 0.4 eV on average, mostly too low, and eight refractive indices were 4% too high."}, "notes": ["Each transition is smeared by 0.1 eV, which limits how well an onset is placed.", "r²SCAN misplaces the f levels of Pa, so the transitions from or to them are unreliable.", "The remaining notes are on the crystal's structure and ground state.", "Few compounds of Pa have been made, so a missing competing phase is likelier than usual.", "Where empty 5f levels set the gap, that in r²SCAN can be far narrower than a hybrid functional's, and we haven't tested it against measurement.", "With spin–orbit coupling a gap in r²SCAN is usually too narrow, so it needn't be nearer the real one than the gap without."], "structure": {"cell": {"a": 6.114, "c": 7.492}, "sites": [["Rb", "1a", 0, 0, 0], ["Rb", "2d", "1/3", "2/3", 0.3355], ["Bi", "1b", 0, 0, 0.5], ["Pa", "2d", "1/3", "2/3", 0.8283], ["O", "3e", 0.5, 0, 0], ["O", "6i", 0.1643, 0.8357, 0.6641]], "relaxed_in": "r²SCAN", "starting_structure": "a calculated one from the Alexandria database"}, "values": {"refractive_index_at_long_wavelengths": 2.1, "electronic_permittivity": 4.4, "refractive_index_at_589_nm": 2.2, "refractive_index_at_589_nm_by_polarisation": {"across c": 2.2, "along c": 2.19}, "birefringence_at_long_wavelengths": 0.007, "birefringence_at_589_nm": 0.01, "abbe_number": 12, "onset_of_direct_absorption_at_1_per_μm_eV": 3.13, "onset_above_band_gap_eV": 0.35, "onset_of_direct_absorption_at_10_per_μm_eV": 3.2, "direct_absorption_at_589_nm_per_μm": 0, "efficiency_of_an_ideal_solar_cell_0.5_μm_thick_by_direct_absorption_percent": 2.8}, "ground_state": {"method": "r²SCAN", "program": "dft", "energy_above_hull_meV_per_atom": 0, "magnetic_order": "none"}, "notes_on_the_results": {"notes": ["Every transition is moved up by 0.97 eV, which without the coupling would make the least direct gap 3.34 eV, as in HSE06. The coupling narrows r²SCAN's least direct gap by 0.22 eV, to 2.15 eV, which the shift makes 3.13 eV. It narrows r²SCAN's band gap by 0.35 eV, and the same change turns the 3.12 eV in HSE06 into 2.77 eV.", "Up to 10 eV, the mean ε₂, smoothed by 0.1 eV, has peaks of 3.1 at 3.5 eV, 4.8 at 7.0 eV, 4.1 at 7.8 eV and 3.8 at 9.4 eV.", "Sunlight (AM1.5G) offers 3.3 mA/cm² above the band gap of 2.77 eV, of which a film 500 nm thick on a mirror, with no reflection at its front, absorbs 1.3 by direct transitions. With only the radiative loss of a perfect absorber with that gap, a film's efficiency would be 2.8%. With so indirect a gap a real film also absorbs with a phonon's help, as silicon does, and could be far more efficient.", "Without the coupling, by the same functional and shift, absorption would reach 1 per μm at 3.34 eV, which is 0.22 eV above its band gap of 3.12 eV; the index at 589 nm would be 2.18; the Abbe number would be 14.4; a film's efficiency would be 1.9%."]}, "run_times": {"this_property": ["HSE06 single point with band energies (15 atoms, 36 k-points, bands at 4 k-points): 92 s on 16 vCPUs (Intel Xeon).", "r²SCAN+SOC single point with band energies (15 atoms, 36 k-points, with a search for the band edges over many further k-points): 18 s on 16 vCPUs (Intel Xeon).", "r²SCAN+SOC single point with independent-particle optics (15 atoms, 100 k-points, 6,400-point k-mesh for the optics, 148 empty bands): 51 min on 32 vCPUs (Intel Xeon).", "r²SCAN single point with independent-particle optics (15 atoms, 100 k-points, 6,400-point k-mesh for the optics, 135 bands): 1.7 min on 16 vCPUs (Intel Xeon).", "r²SCAN single point with independent-particle optics (15 atoms, 100 k-points, 135 bands, k·p interpolation between the k-points): 69 s on 4 vCPUs (Intel Xeon).", "Together these used 28 vCPU-hours."]}}